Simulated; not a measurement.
{"material": "amorphous Ge₃₈Sb₆Te₂₉Se₂₇", "family": "selector and phase-change alloys", "design": {"base": "Ge", "second": "Te", "second_percent": 29, "third": "Se", "third_percent": 27, "fourth": "Sb", "fourth_percent": 6}, "nominal_atomic_percent": {"Ge": 38.0, "Sb": 6.0, "Se": 27.0, "Te": 29.0}, "method": "One cell of this glass, which learned potentials quenched from the melt and DFT then relaxed. One cell's values scatter about the glass's. The melts were cooled under a load, which was chosen to bring six trial glasses near their measured densities. So fast a quench leaves more disorder than a real glass has, and the composition may really crystallise or unmix. VASP then calculated the cells in r²SCAN+rVV10 at one k-point, without spin. A cell counts as relaxed if no force is over 0.15 eV/Å. A learned potential proposes how the ions follow a strain or a field, and directions in which it slides are pinned. That can leave one cell's modulus a fifth too high. The moduli are Voigt's averages, an upper bound. Neighbours are counted within 0.4 Å of the sum of their covalent radii but not across four-membered rings, and their means are over the atoms. The mean bond length averages each kind of bond's median. The formation energy is from the elements' crystals and molecules, whose runs had their own cutoff and k-meshes, with no correction. The electrons' responses are plain r²SCAN's. The spectrum is of independent electrons on a finer mesh, with the empty bands raised by HSE06's shift. Tauc's line is fitted where α is 100,000 to 400,000 per cm. The index is at 1550 nm, from that spectrum alone. The index leaves out the defects' absorption, below the Tauc gap or under 0.25 eV in r²SCAN. A nearly gapless cell's index can be a fifth from the others'.", "check_against_measurements": {"summary": "Against measurements on chalcogenide films and glasses, this method's mean error, and its root-mean-square error in a change, were: density 3% low and 4% (32 cases, and 1 with no value); Young's modulus 14% low and 20% (32 cases); index 7% high and 11% (18 cases); dielectric constant κ 4% high and 24% (8 cases, and 2 with no value); Tauc gap 22% low and 29% (27 cases). Over amorphous materials of all sorts, they were 1% high and 2% for 50 bond lengths, and 1% high and 13% for 53 coordination numbers. Between like materials the Tauc gap did no better than predicting no change. There were too few cases to judge dielectric constant κ. No formation energy or thermal conductivity was compared.", "properties": {"density": {"bar": "met", "least_change_taken_as_resolved": "10%"}, "Young's modulus": {"bar": "missed, with an error in a change of 20%, against a bar of 13% and 44% for predicting no change", "least_change_taken_as_resolved": "22%"}, "refractive index": {"bar": "missed, with an error in a change of 11%, against a bar of 3.5% and 22% for predicting no change", "least_change_taken_as_resolved": "13%"}, "mean bond length": {"bar": "missed, with an error in a change of 2.7% among films, against a bar of 2% and 22% for predicting no change", "least_change_taken_as_resolved": "4%"}, "mean coordination number": {"bar": "missed, with an error in a change of 13% (15% among films), against a bar of 10% and 69% for predicting no change", "least_change_taken_as_resolved": "17%"}}, "failed": {"Tauc gap, between like materials": "an error in a change of 29%, against a bar of 9% and 24% for predicting no change"}}, "atoms_in_the_cell": {"Ge": 38, "Sb": 6, "Se": 27, "Te": 29}, "density_g_per_cm3": 5.254, "youngs_modulus_gpa": 27.308, "mean_coordination": 2.86, "mean_bond_length_angstrom": 2.606, "formation_energy_ev_per_atom": -0.054, "bulk_modulus_gpa": 19.799, "shear_modulus_gpa": 10.75, "failures": [], "structure_from_the_learned_potential": {"cubic_cell_side_angstrom": 14.366, "positions_angstrom": {"Ge": [[12.49, 4.314, 6.664], [3.116, 9.512, 4.79], [2.243, 4.815, 13.498], [3.492, 7.278, 5.834], [8.172, 4.605, 9.524], [9.523, 11.787, 6.05], [13.162, 2.512, 11.748], [12.444, 12.781, 3.36], [12.157, 1.933, 2.67], [6.736, 4.021, 2.227], [11.002, 5.241, 10.439], [10.028, 12.803, 0.062], [8.957, 9.492, 9.126], [10.988, 3.994, 1.828], [8.267, 8.764, 1.847], [14.026, 1.47, 4.282], [4.624, 6.35, 8.983], [11.363, 0.844, 6.587], [0.588, 8.781, 8.313], [13.866, 12.741, 1.186], [0.948, 1.167, 7.732], [5.709, 12.845, 5.969], [0.158, 5.254, 0.472], [6.36, 4.994, 5.691], [7.616, 6.146, 11.375], [10.483, 6.011, 3.319], [8.295, 6.396, 4.637], [4.91, 10.072, 8.837], [4.495, 3.615, 13.655], [7.288, 10.609, 5.759], [1.499, 8.554, 1.332], [1.258, 12.652, 13.731], [6.306, 11.576, 0.854], [7.127, 12.566, 11.616], [0.073, 13.874, 11.718], [2.615, 1.864, 10.681], [8.554, 1.511, 12.223], [12.118, 9.267, 6.692]], "Sb": [[4.354, 1.836, 4.615], [13.845, 9.859, 11.632], [3.834, 11.897, 1.948], [4.339, 7.641, 12.926], [10.613, 13.223, 10.322], [1.775, 1.822, 1.28]], "Se": [[5.048, 2.386, 1.255], [6.889, 2.818, 4.555], [10.923, 2.838, 5.371], [13.297, 12.104, 10.403], [6.237, 7.792, 10.37], [13.926, 7.561, 0.367], [13.159, 13.856, 5.519], [7.156, 11.035, 8.314], [6.826, 7.27, 2.985], [4.799, 9.764, 3.207], [2.553, 6.149, 11.608], [12.185, 11.454, 0.117], [5.496, 7.657, 7.03], [3.086, 14.009, 14.292], [2.022, 3.154, 8.825], [1.246, 2.611, 12.538], [9.258, 14.159, 6.346], [10.721, 11.098, 8.055], [9.894, 5.79, 8.36], [2.021, 13.985, 10.189], [10.443, 7.802, 1.662], [4.094, 5.237, 4.695], [14.354, 10.437, 6.744], [9.755, 2.999, 10.409], [10.727, 0.286, 12.656], [1.639, 0.366, 3.493], [0.342, 3.053, 5.907]], "Te": [[9.316, 11.022, 11.698], [13.472, 0.964, 0.505], [6.936, 9.306, 13.968], [12.544, 6.426, 4.834], [13.531, 4.831, 10.394], [6.913, 13.773, 13.926], [11.246, 10.632, 4.29], [0.645, 4.278, 2.786], [5.061, 2.207, 11.519], [8.257, 11.299, 2.625], [9.036, 8.408, 6.1], [1.447, 6.532, 7.284], [10.381, 14.29, 2.606], [0.761, 9.51, 3.66], [2.536, 10.249, 13.943], [8.867, 2.833, 0.91], [12.647, 1.187, 8.842], [1.996, 9.665, 10.302], [3.427, 6.761, 1.188], [6.344, 5.584, 13.67], [7.783, 0.055, 9.916], [12.663, 8.28, 9.542], [5.586, 13.887, 3.427], [3.422, 11.466, 6.582], [9.932, 6.882, 12.221], [6.052, 3.926, 8.233], [4.459, 0.63, 7.134], [4.824, 11.56, 11.218], [12.221, 4.445, 13.866]]}}, "structure_relaxed_by_dft": {"cubic_cell_side_angstrom": 14.336, "positions_angstrom": {"Ge": [[12.394, 4.246, 6.613], [2.957, 9.546, 4.716], [2.31, 4.728, 13.56], [3.266, 7.36, 5.888], [8.183, 4.585, 9.338], [9.245, 11.82, 5.969], [13.185, 2.631, 11.542], [12.291, 12.783, 3.47], [12.264, 2.002, 2.686], [6.581, 4.043, 2.357], [11.021, 5.274, 10.337], [10.1, 12.786, 0.104], [8.922, 9.545, 8.996], [11.032, 4.095, 1.966], [8.465, 8.731, 1.738], [13.911, 1.29, 4.437], [4.508, 6.402, 9.036], [10.929, 0.911, 6.766], [0.423, 8.846, 8.301], [13.89, 12.556, 1.44], [1.303, 1.088, 7.778], [5.628, 12.699, 5.833], [0.105, 5.119, 0.464], [6.147, 5.213, 5.817], [7.606, 5.999, 11.288], [10.669, 6.233, 3.318], [8.46, 6.15, 4.577], [4.736, 10.175, 8.817], [4.559, 3.535, 13.69], [7.125, 10.421, 5.733], [1.583, 8.437, 1.202], [1.111, 12.584, 13.683], [6.353, 11.52, 0.822], [7.221, 12.544, 11.63], [0.147, 13.991, 11.399], [2.762, 1.867, 10.663], [8.679, 1.564, 12.126], [11.964, 9.249, 6.618]], "Sb": [[4.287, 1.801, 4.621], [13.704, 9.931, 11.664], [3.834, 11.834, 1.923], [4.448, 7.541, 12.977], [10.698, 13.297, 10.207], [1.75, 1.658, 1.385]], "Se": [[5.171, 2.231, 1.252], [6.702, 2.917, 4.671], [10.81, 2.869, 5.238], [13.303, 12.096, 10.259], [6.241, 7.721, 10.405], [14.006, 7.454, 0.187], [12.902, 13.765, 5.648], [6.989, 11.085, 8.236], [7.102, 7.153, 2.844], [4.724, 9.63, 3.171], [2.719, 6.026, 11.624], [12.162, 11.355, 0.261], [5.287, 7.82, 7.085], [2.991, 13.963, 14.238], [2.315, 3.162, 8.763], [1.277, 2.534, 12.431], [8.909, 14.148, 5.831], [10.561, 11.255, 7.951], [9.917, 5.904, 8.276], [2.318, 13.925, 10.108], [10.699, 7.919, 1.532], [3.826, 5.294, 4.823], [14.236, 10.434, 6.651], [9.856, 3.004, 10.183], [10.8, 0.297, 12.589], [1.545, 0.186, 3.564], [0.335, 2.93, 5.947]], "Te": [[9.447, 11.048, 11.575], [13.495, 0.84, 0.532], [7.099, 9.325, 13.848], [12.666, 6.529, 4.974], [13.573, 5.075, 10.485], [6.926, 13.784, 13.908], [11.071, 10.595, 4.295], [0.513, 4.254, 2.837], [5.147, 2.034, 11.657], [8.28, 11.235, 2.602], [8.972, 8.313, 6.115], [1.276, 6.556, 7.402], [10.366, 0.035, 2.533], [0.675, 9.422, 3.434], [2.633, 10.213, 13.915], [8.827, 3.017, 1.095], [13.191, 1.113, 9.244], [1.875, 9.646, 10.329], [3.455, 6.593, 1.252], [6.451, 5.481, 13.693], [7.773, 0.069, 9.901], [12.435, 8.421, 9.495], [5.594, 13.891, 3.368], [3.179, 11.641, 6.332], [9.888, 6.83, 12.17], [5.842, 3.975, 8.378], [4.597, 0.557, 7.135], [4.968, 11.357, 11.358], [12.068, 4.479, 13.92]]}}, "run_times": ["melt and quench on a learned NEP in LAMMPS, and an anneal on PET-MAD-S 1.6, 6 runs (100 atoms): 890 to 923 s each on 4 vCPUs (AMD EPYC).", "r²SCAN+rVV10 relaxation in VASP, 6 runs (100 atoms): 385 to 837 s each on 16 vCPUs (AMD EPYC, Intel Xeon).", "r²SCAN response to a field in VASP, 3 runs (100 atoms): 1,259 to 3,010 s each on 16 vCPUs (AMD EPYC, Intel Xeon).", "r²SCAN+rVV10 force constants in VASP, 3 runs (100 atoms): 415 to 658 s each on 16 vCPUs (AMD EPYC, Intel Xeon).", "r²SCAN+rVV10 elastic constants in VASP, 6 runs (100 atoms): 646 to 972 s each on 16 vCPUs (AMD EPYC, Intel Xeon).", "HSE06 levels in VASP, 4 runs (100 atoms): 211 to 248 s each on 16 vCPUs (AMD EPYC, Intel Xeon).", "r²SCAN optical spectrum in VASP, 4 runs (100 atoms): 418 to 793 s each on 16 vCPUs (AMD EPYC, Intel Xeon).", "r²SCAN response to a field in VASP, with no result: 63 s on 16 vCPUs (Intel Xeon)."]}